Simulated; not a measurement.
{"formula": "Lu3Al5O12", "space_group": "Ia-3d", "property": "point defect", "of": {"defect": "Cl on O's site"}, "method": {"name": "r²SCAN supercell at one k-point, searched from several starting structures in PBEsol, corrected for its size, and set against HSE06's band edges", "program": "VASP 6.6.1, with our DFT code for the band edges and the permittivity, and pydefect 0.10.1 for the correction", "known_error": "Twenty donors' levels were 0.15 eV from measured ones on average, but the seven deeper than 0.1 eV were 0.4 off and the worst 1.4; formation energies were 0.5 eV off for Schottky and Frenkel pairs, nearly all in halides, and a like calculation of neutral oxygen vacancies was 0.8 eV off."}, "notes": ["Charges from +1 to −1 were calculated, in a supercell of 80 atoms whose images lie 10.3 Å apart. There, at one mean-value k-point, away from Γ, VASP relaxed eleven defect structures with PBEsol, and then, with r²SCAN, the best at each charge that the defect held. A relaxation stops, often at its first step in the second functional, once it is predicted to gain under 4 meV more in the first or 8 meV in the second, and that gain is counted. One that runs out of steps may have up to 50 meV left. The size correction (after Kumagai and Oba) uses a static permittivity of 11.7.", "The remaining notes are on the crystal's structure and ground state.", "The gap in r²SCAN is typically 20 to 30% too narrow, by our tests."], "caution": "Some of these results are doubtful; see the notes after them.", "structure": {"cell": {"a": 11.898}, "sites": [["Lu", "24c", 0.125, 0, 0.25], ["Al", "16a", 0, 0, 0], ["Al", "24d", 0.375, 0, 0.25], ["O", "96h", 0.0298, 0.0522, 0.6495]], "relaxed_in": "r²SCAN", "starting_structure": "a calculated one from the Materials Project"}, "values": {"host_band_gap_eV": 6.64, "stable_charges": null, "transition_levels": [{"charges": "+1/0", "above_valence_band_eV": null, "below_conduction_band_eV": null}, {"charges": "0/-1", "above_valence_band_eV": null, "below_conduction_band_eV": null}], "formation_energy_with_fermi_level_at_valence_band_top_eV": {"+1": -1.51, "0": null, "-1": 10.59}, "formation_energy_with_fermi_level_in_mid_gap_eV": 1.81, "growth_for_these_energies": {"favours_the_defect": "most", "chemical_potentials_from_elements_at_0_K_eV": {"Cl": -2.98, "O": -5.49}, "in_equilibrium_with": ["solid Al₂O₃ from the Materials Project", "solid LuAl₃ from the Materials Project", "solid LuOCl (structure by analogy)"]}, "unpaired_electrons": {"+1": 0, "0": 1, "-1": 0}}, "ground_state": {"method": "r²SCAN", "program": "our DFT code", "energy_above_hull_meV_per_atom": 0, "magnetic_order": "none"}, "notes_on_the_results": {"notes": ["Aligned by the mean electrostatic potential, HSE06's valence-band top lies 1.00 eV below r²SCAN's, and its conduction-band bottom 0.35 eV above r²SCAN's, whose gap is 5.29 eV with the supercell's settings. Unless it is said below, a deep level stays put while those edges move, so its depth changes by that edge's shift.", "The charges' crossing (+1/−1) lies 6.05 eV above the valence-band top.", "At a charge of +1, it has 2 Al at 2.16 to 2.29 Å and 2 Lu at 2.59 Å, where O had 2 Al at 1.76 to 1.92 Å and 2 Lu at 2.28 to 2.40 Å. At a charge of −1, it has 2 Al at 2.30 to 2.39 Å, 2 Lu at 2.55 to 2.63 Å and 4 O at 2.74 to 2.79 Å, where O had 2 Al at 1.76 to 1.92 Å, 2 Lu at 2.28 to 2.40 Å and 3 O at 2.61 to 2.89 Å, and lies 0.3 Å off the site, and one Al atom has moved 0.8 Å away from the defect's site. At a charge of 0 the defect has the localised electron. It is shared by two Lu, which close from 3.53 to 3.35 Å and hold 34% and 24% of its orbital.", "The following capture's numbers are only for information, and aren't settled, since the energy of one of its two charges isn't. At a charge of 0 the defect can capture a hole from the valence-band top, which frees 5.89 eV. The atoms then move, by 2.6 amu^½ Å in mass-weighted distance, and give 0.88 eV to phonons, so the emission peaks at 5.01 eV. Of that relaxation, 0.37 eV is the correction for the cell's size, mostly for the ions' polarisation beyond it. The motion and its forces are only those within the cell. By the forces that set off that motion, the phonons' mean energy is 60 meV, and so the Huang–Rhys factor is 14. That makes the band 0.54 eV wide at half its height in the cold, and 0.60 eV at 300 K. The two states' parabolas cross 7.2 eV up, which is the classical barrier to capture without light. Any error in HSE06's gap passes into these energies.", "At a charge of 0 the electron is loosely trapped. In our tests such ones came out up to 1.1 eV deeper than in HSE06, so that charge's energy and levels aren't settled.", "These numbers aren't settled, and are only for information. The charges that came out stable are +1, 0 and −1. With the Fermi level at the valence-band top, the formation energy came out at 4.38 eV at a charge of 0. A localised carrier's energy is from an orbital of the distorted cell without it, and moves with its band edge from r²SCAN to HSE06. Counted from the valence-band top, the runs put the level (+1/0) at 5.89 eV and the level (0/−1) at 6.21 eV.", "Cl₂ and O₂ are taken as no richer than at 1000 K and 1 bar, and all else is at 0 K. With the Fermi level less than 1.51 eV above the valence-band top its energy is below zero, so it would form until it had pushed the Fermi level back. The supercell's shape and volume were held, and the strain around this Cl reaches its images, so the formation energies may be too high or too low.", "Only the nearest neighbours are listed, so longer bonds may be left out. HSE06 often makes so wide a gap too narrow, by a few tenths of an eV or, in the widest, by over 2 eV, so levels may lie further from one edge or both than is given, and one just inside the true gap may be missed. The edges' error also passes into the formation energies of charged states, and of those with a shallow or localised carrier."]}, "run_times": {"this_property": ["Our DFT code, r²SCAN single point (80 atoms, 3×3×3 k-mesh): 28 s on 4 vCPUs (Intel Xeon 6975P-C).", "Our DFT code, HSE06 single point (80 atoms, 2×2×2 k-mesh): 4.0 min on 16 vCPUs (Intel Xeon).", "Our DFT code, r²SCAN single point with band energies (80 atoms, 3×3×3 k-mesh, bands at 4 k-points): 29 s on 4 vCPUs (AMD EPYC).", "Our DFT code, r²SCAN DFPT Γ-point phonons, permittivity and Born charges with their ground state (80 atoms, 3×3×3 k-mesh, further k-points of its own for the field's response): 3.8 min on 16 vCPUs (AMD EPYC).", "pydefect, finite-size charge corrections, 14 runs: 2 to 5 s each on 4 vCPUs, summing to 35 s.", "Its runs, timed or not, include those on the perfect crystal, and any on an element, but not those behind its hull of competing phases."]}}